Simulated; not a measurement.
{"formula": "CeCu2Zn3", "space_group": "P6/mmm", "property": "magnetic moments under pressure", "method": {"name": "r²SCAN, from cells of slightly less and more volume with the shape and atoms relaxed, at 0 K", "program": "dft", "known_error": "In our tests of r²SCAN on three strongly magnetic metals, the net moment's fall with pressure was within 12% of the measured one in two of them, but three times too small in YFe₂, and in 29 crystals whose d ln m/d ln V was 1 or more, another meta-GGA found no magnetic order in half, and typically differed by a factor of two in the rest."}, "notes": ["The remaining notes are on the crystal's structure and ground state.", "r²SCAN leaves the 4f electron of trivalent Ce at the Fermi level, which can make an insulator a metal. A partly filled 4f shell has several states in r²SCAN, and a calculation can end in one that is up to 0.1 eV per atom above the lowest.", "r²SCAN can give a metal moments that are too large, or that the real one lacks, and can choose the wrong order."], "caution": "Some of these results are doubtful; see the notes after them.", "structure": {"cell": {"a": 5.199, "c": 4.198}, "sites": [["Ce", "1a", 0, 0, 0], ["Cu", "2c", "1/3", "2/3", 0], ["Zn", "3g", 0.5, 0, 0.5]], "relaxed_in": "r²SCAN", "starting_structure": "a measured one from the Crystallography Open Database"}, "values": {"log_moment_slope_with_log_volume": null, "hydrostatic_bulk_modulus_GPa": null}, "ground_state": {"method": "r²SCAN", "program": "dft", "energy_above_hull_meV_per_atom": 0, "magnetic_order": "antiferromagnetic"}, "notes_on_the_results": {"notes": ["Under pressure the cell's shape doesn't follow smoothly, so the numbers that follow may be far off, and don't count as results. With 2% less and more volume (steps of 0.02 in ln V), and the shape and atoms relaxed, in the same magnetic order, the pressure changes by +1.91 and −1.74 GPa, which is a bulk modulus of 91.3 GPa. Each 1% of volume changes a by 0.39% and c by 0.22%. The integral of the spin density's size, which is 0.18 μB per atom, changes by −2.71% when squeezed and by +2.45% when stretched, so d ln m/d ln V is 1.29.", "Its elastic constants didn't settle whether the structure is mechanically stable, and these results are for it with its symmetry kept."]}, "run_times": {"this_property": ["r²SCAN relaxation in a fixed cell, 9 runs (12 atoms, 448 k-points, spin-polarised): from 67 s (1 step) to 5.8 min (3 steps) on 16 vCPUs (AMD EPYC), summing to 21 min.", "r²SCAN relaxation in a fixed cell, with its SCF unconverged (12 atoms, 448 k-points, spin-polarised): 1.7 min on 16 vCPUs (AMD EPYC).", "Together these used 5.9 vCPU-hours."]}}